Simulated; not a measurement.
{"formula": "CeHg2Co3F12", "space_group": "C2/m", "property": "refractive index and optical absorption", "method": {"name": "r²SCAN+U by independent particles, moved to HSE06's gap, without excitons, local fields, phonons or spin–orbit coupling", "program": "dft", "known_error": "We have no test on magnets, and in our tests on 54 other crystals with direct gaps over 1.2 eV, it missed the refractive index measured below the gap by 3% on average."}, "notes": ["Spin–orbit coupling, which is left out, narrows the band gap by an estimated 0.09 eV, and may move the onsets by as much.", "HSE06 can hold up moments and open a false gap in a compound that is really a metal, as many with one d electron or a mixed valence are.", "The onsets share the error of HSE06's gap. In our tests on 44 magnetic insulators of 3d metals, HSE06 missed the measured gap, mostly an edge of absorption, by 0.7 eV on average, and was usually too wide.", "The remaining notes are on the crystal's structure and ground state.", "In our tests on five chlorides and bromides, the gap in r²SCAN with a U was up to 1.5 eV too narrow. We have tested no fluoride, whose gap may be several eV too narrow.", "r²SCAN+U can choose the wrong magnetic order, or give one to a crystal that really has none.", "With a U, an order of the d orbitals can distort a crystal far more than it really does."], "caution": "Some of these results are doubtful; see the notes after them.", "structure": {"cell": {"a": 13.444, "b": 7.726, "c": 8.018, "beta": 125.45}, "sites": [["Ce", "2a", 0, 0, 0], ["Hg", "4i", 0.3828, 0, 0.3624], ["Co", "2c", 0, 0, 0.5], ["Co", "4f", 0.25, 0.25, 0.5], ["F", "4i", 0.063, 0, 0.806], ["F", "4i", 0.3027, 0, 0.5571], ["F", "8j", 0.1159, 0.1898, 0.5321], ["F", "8j", 0.1489, 0.1821, 0.1929]], "relaxed_in": "r²SCAN+U (U = 1 eV on Ce and 2.3 eV on Co)", "starting_structure": "a calculated one from the Alexandria database"}, "values": {"refractive_index_at_long_wavelengths": 1.72, "electronic_permittivity": 2.97, "refractive_index_at_589_nm": 1.91, "refractive_index_at_589_nm_by_polarisation": {"at 4° from c": 1.55, "at 3° from b": 1.71, "nearly perpendicular to the bc plane": 2.37}, "birefringence_at_long_wavelengths": 0.272, "birefringence_at_589_nm": 0.819, "abbe_number": null, "onset_of_direct_absorption_at_1_per_μm_eV": 1.67, "onset_above_band_gap_eV": 0.28, "onset_of_direct_absorption_at_10_per_μm_eV": 2.34, "direct_absorption_at_589_nm_per_μm": 5.8, "efficiency_of_an_ideal_solar_cell_0.5_μm_thick_by_direct_absorption_percent": 24.5}, "ground_state": {"method": "r²SCAN+U", "program": "dft", "energy_above_hull_meV_per_atom": 159, "magnetic_order": "ferrimagnetic", "kind_of_order_is_decided_in_this_method": false}, "notes_on_the_results": {"notes": ["Every transition is moved up by 0.92 eV, which makes the least direct gap 1.40 eV, as in HSE06. That is also its band gap, to within 0.02 eV.", "The transition across r²SCAN+U's least direct gap, at Γ, is forbidden or nearly so: its Kane energy 2|p|²/m is under 0.01 eV. No transition at that point up to 3.0 eV higher has a mean Kane energy of 1 eV.", "Some polarisation reaches 1 per μm at 1.60 eV, and at 1.78 eV all of them do, a spread of 0.18 eV. The first polarisation lies at 58° from c and the last at 20° from b, 78° apart.", "Up to 8 eV, the mean ε₂, smoothed by 0.1 eV, has peaks of 1.5 at 2.4 eV, 1.9 at 3.0 eV and 1.9 at 7.5 eV.", "Light of 589 nm lies above the direct gap, so the index there is the real part of a complex one, which we haven't tested and which can change fast with the wavelength. The mean index doesn't rise from 656 nm to 486, where it is 1.89 and 1.61, so it has no Abbe number.", "Sunlight (AM1.5G) offers 33.3 mA/cm² above the band gap of 1.39 eV, of which a film 500 nm thick on a mirror, with no reflection at its front, absorbs 24.6. With only the radiative loss of a perfect absorber with that gap, a film's efficiency would be 24.5%. That is as uncertain as the absorption near the edge.", "The shift exceeds the gap that it corrects, so the strength of the absorption near the edge is uncertain. Where that absorption is strong, the index is uncertain too, even at long wavelengths. In a magnet one shift for all transitions is crude, and those within an ion's own shell, which colour many such crystals, are missing. If p, d or f levels of Hg form a band edge, spin–orbit coupling mixes them, which can brighten a weak or forbidden transition, though not one that parity forbids, and can shrink the spread between polarisations. r²SCAN+U misplaces the f levels of Ce, so the transitions from or to them are unreliable.", "The remaining notes are on the crystal's structure and ground state.", "The crystal's relaxation moved far from the starting structure.", "The crystal's relaxation began in space group R-3m with 18 atoms in the primitive cell, and didn't keep that symmetry.", "The magnetic order is undecided, since the lowest states are too close to rank with confidence."]}, "run_times": {"this_property": ["HSE06 single point with band energies, with its SCF unconverged, 2 runs (18 atoms, 3×3×3 k-mesh, bands at 7 k-points, spin-polarised): 2.1 to 4.4 min each on 16 vCPUs (Intel Xeon).", "PBEsol+U single point, 2 runs (18 atoms, 12 k-points, spin-polarised): 43 s to 3.5 min each on 4 vCPUs (Intel Xeon).", "PBEsol+U search for the lowest filling of the orbitals (18 atoms, 12 k-points, spin-polarised, light settings): 4.7 min on 4 vCPUs (Intel Xeon).", "HSE06 single point with band energies (18 atoms, 3×3×3 k-mesh, bands at 7 k-points, spin-polarised): 19 min on 16 vCPUs (Intel Xeon).", "r²SCAN+U single point with independent-particle optics, 2 runs (18 atoms, 128 k-points, spin-polarised): 4.2 min (1 k-point for the optics, 49 empty bands) and 45 min (94 empty bands, k·p interpolation between the k-points) on 16 vCPUs (Intel Xeon).", "Together these used 21 vCPU-hours."]}}